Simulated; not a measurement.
{"formula": "PtS2", "space_group": "P-3m1", "property": "an insulator's quasiparticle gap, with spin–orbit coupling", "method": {"name": "G₀W₀ with spin–orbit coupling, starting from the crystal as relaxed in r²SCAN+rVV10", "program": "dft", "run_in": "G₀W₀ with spin–orbit coupling", "as_run": ["G₀W₀ from r²SCAN, by the DFT code, on the structure that r²SCAN+rVV10 relaxed in the DFT code, with the screening's full dependence on frequency and without phonons. Each band edge is then moved as spin–orbit coupling moves it in r²SCAN."], "by_quantity": ["band gap, least direct gap: G₀W₀ from r²SCAN, plus r²SCAN's shift by spin–orbit coupling"], "in_general": "One step of many-body perturbation theory corrects the band edges, usually r²SCAN's. With elements beyond Ni, each then moves as spin–orbit coupling moves it in r²SCAN. Excitons and phonons are left out. On 23 heavy-atom crystals it missed measured gaps by 0.2 eV on average and 0.9 at worst, mostly too wide. Beyond those, CsF's was 0.8 too narrow. Copper's filled d levels make gaps about 1 eV too narrow, probably partly because our basis is incomplete. The DFT code calculates the quasiparticle levels, and r²SCAN's with and without the coupling. Our own scripts extrapolate the first in plane waves and k-points, interpolate them onto the crystal's denser bands, and add the coupling's effect.", "caveats": ["No parameter was fitted to measurement, but r²SCAN is G₀W₀'s usual start here because it came nearest to measured gaps in tests, which may have included this crystal."]}, "notes": ["G₀W₀ from r²SCAN, by the DFT code, on the structure that r²SCAN+rVV10 relaxed in the DFT code, with the screening's full dependence on frequency and without phonons. Each band edge is then moved as spin–orbit coupling moves it in r²SCAN."], "caution": "Some of these results are doubtful; see the notes after them.", "structure": {"cell": {"a": 3.552, "c": 5.127}, "sites": [["Pt", "1a", 0, 0, 0], ["S", "2d", "1/3", "2/3", 0.2391]], "relaxed_in": "r²SCAN+rVV10", "starting_structure": "a measured one from the Crystallography Open Database"}, "values": {"band_gap_by_G₀W₀_plus_r²SCAN's_shift_by_spin–orbit_coupling_in_eV": 1.24, "least_direct_gap_by_G₀W₀_plus_r²SCAN's_shift_by_spin–orbit_coupling_in_eV": 1.53, "excess_of_the_least_direct_gap_over_the_band_gap_by_G₀W₀_plus_r²SCAN's_shift_by_spin–orbit_coupling_in_eV": 0.29}, "notes_on_the_results": {"notes": ["Band gap in G₀W₀, with spin–orbit coupling: 1.24 eV, indirect, from Γ to a point near k = (0, 0.28, 0.3). The least direct gap is 1.53 eV, at a point near k = (0, 0.26, 0.28). Here k is in the reciprocal axes of the conventional cell. Without the coupling the band gap is 1.18 eV. The steps and the error that follow are of that gap.", "In r²SCAN without rVV10, G₀W₀'s two edge states lie 0.81 eV apart. With bare exact exchange in place of r²SCAN's exchange and correlation they would lie 5.5 eV apart, so screening takes back 4.3 eV. The quasiparticles' weights Z are 0.74 at the top and 0.76 at the bottom.", "Convergence: 288 k-points, with the screening and the empty bands cut off at 100 eV, give an unconverged 1.34 eV. Extrapolating the mesh, from 144 and 288 points, changes that by −0.01 eV. Extrapolating the basis, by runs with harder PAW files and cutoffs of up to 600 eV on a coarser mesh, changes it by −0.15 eV. An edge lies between the mesh's points, where the correction is interpolated. The numerical error is about ±0.07 eV, mostly from the basis."], "on_the_method": {"caveats": ["An edge lies between the mesh's points, where the correction is interpolated. The numerical error is about ±0.07 eV, mostly from the basis."], "uncertainty_of_the_calculation": {"band gap": "0.07 eV"}}}, "run_times": {"this_calculation": ["G₀W₀@r²SCAN quasiparticle energies with their ground state, 5 runs (3 atoms): from 3 s (9 k-points, 142 bands, 100 eV screening cutoff) to 14 min (288 k-points, 142 bands, 100 eV screening cutoff) on 4 vCPUs (Intel Xeon), summing to 18 min.", "G₀W₀@r²SCAN quasiparticle energies with their ground state (3 atoms, 9 k-points, 1,885 bands, 600 eV screening cutoff): 3.0 min on 16 vCPUs (Intel Xeon).", "r²SCAN+rVV10 single point with band energies, 2 runs (3 atoms, 450 k-points): 9 s (bands at 45 k-points) and 9 s (bands at 4 k-points) on 4 vCPUs (Intel Xeon).", "r²SCAN single point, 2 runs (3 atoms): 2 s (240 k-points) and 7 s (864 k-points) on 4 vCPUs (Intel Xeon).", "r²SCAN single point with band energies, 4 runs (3 atoms, 450 k-points): from 3 s (bands at 5 k-points) to 11 s (bands at 232 k-points) on 4 vCPUs (Intel Xeon), summing to 24 s.", "r²SCAN+SOC single point with band energies (3 atoms, 288 k-points, with a search for the band edges over many further k-points): 72 s on 4 vCPUs (Intel Xeon).", "Together these used 2.1 vCPU-hours."]}}